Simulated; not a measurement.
{"formula": "AgCl", "space_group": "Fm-3m", "property": "point defect", "of": {"defect": "Ag vacancy"}, "method": {"name": "r²SCAN supercell at one k-point, searched from several starting structures in PBEsol, corrected for its size, and set against HSE06's band edges", "program": "VASP 6.6.1, with our DFT code for the band edges and the permittivity, and pydefect 0.10.1 for the correction", "known_error": "This sort of defect wasn't checked systematically, but donors' levels deeper than 0.1 eV were 0.4 eV from measured ones on average, and anion vacancies' 0.6 eV, and localised holes were up to 0.8 eV too deep; formation energies were 0.5 eV off for Schottky and Frenkel pairs, nearly all in halides, and a like calculation of neutral oxygen vacancies was 0.8 eV off."}, "notes": ["Charges from +1 to −1 were calculated, in a supercell of 54 atoms whose images lie 11.8 Å apart. There, at one mean-value k-point, away from Γ, VASP relaxed six defect structures with PBEsol, and then, with r²SCAN, the best at each charge that the defect held. A relaxation stops, often at its first step in the second functional, once it is predicted to gain under 4 meV more in the first or 8 meV in the second, and that gain is counted. One that runs out of steps may have up to 50 meV left. The size correction (after Kumagai and Oba) uses a static permittivity of 11.0.", "The remaining notes are on the crystal's structure and ground state.", "r²SCAN puts Cu's and Ag's filled d levels too high, so such a compound's gap is typically 1 to 2 eV too narrow, and can close."], "caution": "Some of these results are doubtful; see the notes after them.", "structure": {"cell": {"a": 5.545}, "sites": [["Ag", "4a", 0, 0, 0], ["Cl", "4b", 0.5, 0.5, 0.5]], "relaxed_in": "r²SCAN", "starting_structure": "a calculated one from the Materials Project"}, "values": {"host_band_gap_eV": 2.41, "stable_charges": [0, -1], "further_charges_may_be_stable": true, "transition_levels": [{"charges": "0/-1", "above_valence_band_eV": 0.42, "below_conduction_band_eV": 1.99}], "formation_energy_with_fermi_level_at_valence_band_top_eV": {"0": 0.98, "-1": 1.4}, "formation_energy_with_fermi_level_in_mid_gap_eV": 0.19, "growth_for_these_energies": {"favours_the_defect": "most", "chemical_potentials_from_elements_at_0_K_eV": {"Ag": -0.09}, "in_equilibrium_with": ["Cl₂ gas at 1000 K and 1 bar"]}, "opposite_growth": {"chemical_potentials_from_elements_at_0_K_eV": {"Ag": 0.0}, "in_equilibrium_with": ["elemental Ag"], "adds_to_formation_energy_eV": 0.09}, "unpaired_electrons": {"0": 1, "-1": 0}}, "ground_state": {"method": "r²SCAN", "program": "our DFT code", "energy_above_hull_meV_per_atom": 0, "magnetic_order": "none"}, "notes_on_the_results": {"notes": ["The perfect crystal gains by a distortion that a defect or a carrier set off in another calculation, so it is probably unstable at 0 K, and these numbers are for the undistorted form.", "Aligned by the mean electrostatic potential, HSE06's valence-band top lies 0.73 eV below r²SCAN's, and its conduction-band bottom 0.27 eV above r²SCAN's, whose gap is 1.41 eV with the supercell's settings. Unless it is said below, a deep level stays put while those edges move, so its depth changes by that edge's shift.", "At the level (0/−1) the hole is localised on a single Ag (one with 6 Cl neighbours), though it is at the point of spreading. Its energy is taken from the orbital that it empties, in the distorted cell with that orbital filled, since r²SCAN would spread it out, and moves with the valence-band top from r²SCAN to HSE06. In our tests holes that spread this far over their neighbours came out 0.2 to 0.3 eV too deep in a cell of the usual size. It isn't known whether the defect can turn positive, since no starting structure put a second hole into the first one's distortion.", "At a charge of −1, its 6 nearest Cl (at first 2.77 Å away) move about 0.05 Å outwards. At a charge of 0 the defect has the localised hole. 47% of its orbital is on one Ag, with 32% in all on four Cl nearby. The Ag's 6 bonds to Cl, of 2.72 to 2.81 Å, change by between −0.29 and +0.30 Å.", "The following capture's numbers are only for information, and aren't settled, since the carrier is loosely trapped, and in GaN such a one's emission came out 0.8 eV too low. At a charge of 0 the defect can capture an electron from the conduction-band bottom, which frees 1.99 eV. The atoms then move, by 7.5 amu^½ Å in mass-weighted distance, and give 0.80 eV to phonons, so the emission peaks at 1.19 eV. Of that relaxation, 0.21 eV is the correction for the cell's size, mostly for the ions' polarisation beyond it. The motion and its forces are only those within the cell. By the forces that set off that motion, the phonons' mean energy is 20 meV, and so the Huang–Rhys factor is 40. That makes the band 0.30 eV wide at half its height in the cold, and 0.49 eV at 300 K. The two states' parabolas cross 0.44 eV up, which is the classical barrier to capture without light. Any error in HSE06's gap passes into these energies.", "Whether the perfect crystal traps a hole as deeply isn't known.", "Cl₂ is taken as no richer than at 1000 K and 1 bar, and all else is at 0 K. With the Fermi level less than 1.01 eV below the conduction-band bottom its energy is below zero, so it would form until it had pushed the Fermi level back.", "HSE06 often makes so wide a gap too narrow, by a few tenths of an eV or, in the widest, by over 2 eV, so levels may lie further from one edge or both than is given, and one just inside the true gap may be missed. The edges' error also passes into the formation energies of charged states, and of those with a shallow or localised carrier.", "The remaining notes are on the crystal's structure and ground state.", "The crystal's relaxation began in space group P2_1/m with 4 atoms in the primitive cell, and ended within 0.03 Å of the higher symmetry of space group Fm-3m.", "Only estimates put some other structures of this formula higher, so one may still be lower. They rest partly on a stored DFT result in VASP's r²SCAN+rVV10, shifted by a fit to the scale of our DFT code's r²SCAN, and partly on structures that a learned potential relaxed, and DFT didn't."]}, "run_times": {"this_property": ["Our DFT code, r²SCAN single point (2 atoms, 6×6×6 k-mesh): 3 s on 4 vCPUs (Intel Xeon).", "Our DFT code, HSE06 single point with band energies (2 atoms, 7×7×7 k-mesh, bands at 2 k-points): 11 s on 16 vCPUs (Intel Xeon).", "Our DFT code, r²SCAN single point with band energies (2 atoms, 432 k-points, bands at 4 k-points): 4 s on 4 vCPUs (Intel Xeon).", "Our DFT code, r²SCAN DFPT Γ-point phonons, permittivity and Born charges with their ground state (2 atoms, 6×6×6 k-mesh, further k-points of its own for the field's response): 10 s on 4 vCPUs (Intel Xeon).", "pydefect, finite-size charge corrections, 8 runs: 2 to 3 s each on 4 vCPUs, summing to 20 s.", "Its runs, timed or not, include those on the perfect crystal, and any on an element, but not those behind its hull of competing phases."]}}